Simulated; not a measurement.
{"compound": "In(Me)3", "formula": "C3H9In", "g_per_mol": 159.9, "ligands_with_charges_guessed_from_their_bond_lengths": {"Me": "[CH3-], bound by 1 C"}, "crystal": "The start is a measured structure (at 100 K, Lewiński et al., 2005, doi:10.1021/om050386s; COD 4075974). As it's used here, it's in P4_2/n and is made of molecules, with 8 C3H9In in a primitive cell.", "method": "Plane-wave PAW DFT in VASP 6.6.1, at 520 eV, without spin–orbit coupling. rev-vdW-DF2 relaxed the crystal, with its cell and in its starting symmetry unless a mode at Γ proved clearly unstable, and the free molecule. r²SCAN-D4, r²SCAN+rVV10 and, in all but the dearest crystals, PBE0-D4 are single points on those structures. The compound is taken to stay this crystal and to evaporate whole: melting, other crystal forms, the loss of a ligand and decomposition weren't calculated, so a value doesn't show that it can be sublimed. Each molecule is in a cube that keeps it over 9 Å from its images, with a dipole correction. The crystal's k-mesh is 3×2×2 for its energies, in a primitive cell of 6.3×12.9×12.9 Å, and repeats over at least 10.5 Å for its relaxation. PBE0's exact exchange is cut off at 7 Å in both phases. No larger or smaller molecule was tried in the vapour. Every method shares rev-vdW-DF2's harmonic vibrations. The crystal has no thermal expansion or disorder, which overstates the entropy of sublimation and the pressure. The gas is ideal, with one conformer and any mirror image. Above its melting point the real pressure is the liquid's, which is lower. The vibrations come from finite differences, of 0.007 Å in the gas and 0.015 Å in the crystal, in a cell of 208 atoms at one k-point, with Phonopy and no dipole–dipole correction. Imaginary modes count as real, and none as under 8 cm⁻¹. By our own approximation, each group that can turn has a weak further spring, so that its entropy tends to a free rotor's and doesn't grow without limit.", "known_errors": ["In a check against measurements, rev-vdW-DF2 met our marks for enthalpies and temperatures, but missed our mark for changes between like compounds. They're mostly halides, carbonyls, cyclopentadienyls and β-diketonates, with no amide or alkoxide. Some vibrations, single points and gases' shapes were redone after its first scores.", "On 69 measured crystals the enthalpy's mean error was 13% in rev-vdW-DF2, 13% in r²SCAN-D4, 19% in r²SCAN+rVV10 and 11% in PBE0-D4, with biases of +8%, +3%, +17% and +3%. Part of that is the measurements', as two of one compound differ by 13% on average, in the 39 that have several. In rev-vdW-DF2 the change between 92 like pairs was off by 14 kJ/mol (81% of its mean size), with the right sign in 40 of the 53 changes of 10 kJ/mol or more.", "On 29, the kelvins at which a measured pressure is reached were off by 8%, 12%, 8% and 12%, in that order of methods, and the pressures by a mean 1.0, 1.6, 1.0 and 1.7 powers of ten. For the 16 metal-organics, hypothetical packings included, log10 of the calculated pressure over the measured one averaged +1.2, +1.9, +0.1 and +2.4, and 9 M(acac)3's entropies of sublimation were 12 to 20% too high, which r²SCAN+rVV10's high enthalpies offset.", "Hypothetical packings were off by 24% in 25 enthalpies and 15% in 6 temperatures, in rev-vdW-DF2. The worst temperature, ZrBr4's, was off by -44%.", "A second DFT program, our DFT code, repeated 44 early crystals' static energies on the same structures. It differed by a mean 1.5% in r²SCAN+rVV10, but was always lower in rev-vdW-DF2: by 4 to 7% for compounds with carbon, and by up to 18% for halides.", "In small crystals, 680 eV (six tested) or finer grids (five) moved the static energies by 0.6% at most. Another 3 Å on the least vacuum and the mesh's least repeat (eleven) moved them by up to 0.3%, or 2% in SbI3. A larger cell for the vibrations moved six crystals' entropies by up to 1.6%, and their lowest optical modes by up to 7%, but in 39 whose first cell had forces of over 0.04 eV/Å it moved the entropy by up to 6%, and in 17 of those a low mode by 10 to 58%. ", "For a random 30 early molecules of over 35 atoms, a longer search of the gas's shapes, from another seed, gained at most 0.6 kJ/mol (0.3% of the static energy). "], "spin": {"net_unpaired_electrons": "0", "about": "No other spin of the crystal's own molecule was calculated."}, "sublimation": [{"change": "In(Me)3, crystal → In(Me)3, gas", "static_energy_kJ_per_mol": {"rev-vdW-DF2": 68.9, "r²SCAN-D4": 73.8, "r²SCAN+rVV10": 80.1, "PBE0-D4": 70.1, "range": "11.2 kJ/mol, 15% of their mean size"}, "enthalpy_at_298_K_kJ_per_mol": {"rev-vdW-DF2": 60.9, "r²SCAN-D4": 65.8, "r²SCAN+rVV10": 72.1, "PBE0-D4": 62.1, "range": "11.2 kJ/mol, 17% of their mean size"}, "entropy_at_298_K_and_1_bar_J_per_mol_K": 181, "zero_point_change_kJ_per_mol": -5.7}], "vapour_pressure_over_the_crystal": {"°C": [-75, -25, 25], "log10_Pa": {"r²SCAN-D4": [-3.0, 0.6, 2.9], "r²SCAN+rVV10": [-4.6, -0.7, 1.8], "PBE0-D4": [-2.0, 1.4, 3.6]}, "K_at_which_it_is_133_Pa_(1_Torr)": {"rev-vdW-DF2": 258, "r²SCAN-D4": 279, "r²SCAN+rVV10": 305, "PBE0-D4": 263, "range": "47 K, 17% of their mean size"}}, "parts_of_the_first_static_energy_kJ_per_mol": {"parting_the_rigid_molecules_in_rev-vdW-DF2": 72.7, "their_relaxing_in_the_gas_in_rev-vdW-DF2": -3.8, "the_D4_term_of_r²SCAN-D4": 27.3, "the_D4_term_of_PBE0-D4": 54.0}, "in_rev-vdW-DF2": {"mean_bonds_Å": {"measured": {"In–C": 2.164}, "relaxed_crystal": {"In–C": 2.199}, "gas": {"In–C": 2.184}}, "crystal": {"density_g_per_cm3": 2.01, "short_contacts_between_molecules_Å": {"C···H": 2.68, "H···H": 2.33, "C···C": 3.59, "In···C": 2.99}, "lowest_optical_modes_at_Γ_cm-1": "9 11 11 21 26 26 27 33 36 38 38 40", "space_group": "P4_2/n", "hall_symbol": "P 4n -1n", "cell_Å_and_degrees": [12.924, 12.924, 6.328, 90.0, 90.0, 90.0], "fractional_sites": "In 0.4581 0.2436 0.1635; C 0.4060 0.2949 0.4742; C 0.3920 0.1130 0.9857; C 0.5934 0.3183 0.0128; H 0.4634 0.3489 0.5406; H 0.3971 0.2286 0.5815; H 0.3312 0.3347 0.4595; H 0.4528 0.0768 0.8889; H 0.3312 0.1451 0.8824; H 0.3578 0.0555 0.0927; H 0.6402 0.3539 0.1384; H 0.5613 0.3770 0.9050; H 0.6383 0.2607 0.9235"}, "gas": {"In(Me)3": {"search": "The learned potential OrbMol-v2 relaxed 16 shaken starts, with any groups turned, and no other isomer tried. DFT relaxed the shape that it has in the crystal's start, and the potential's lowest. They ended within 0.3 kJ/mol.", "ligand_atoms_at_bonding_distance": "In has 3 C", "dipole_D": 0.01, "symmetry_within_0.3_Å_with_its_nearly_free_rotors_taken_as_round": {"symmetry_number": 6}, "structure_Å": "In 0.002 -0.001 0.000; C -1.407 -1.250 -1.106; C 1.283 1.407 -1.070; C 0.113 -0.153 2.176; H -2.300 -1.466 -0.504; H -0.919 -2.208 -1.348; H -1.707 -0.772 -2.048; H 2.205 1.612 -0.508; H 0.741 2.357 -1.199; H 1.539 1.024 -2.067; H -0.155 -1.163 2.514; H -0.601 0.557 2.621; H 1.118 0.101 2.539"}}}, "doubts": ["Some of these results are doubtful; see the notes after them."], "notes_on_the_results": {"doubts": ["The crystal has an imaginary mode, of 37i cm⁻¹, so the entropy is less sure, and a lower structure may lie near.", "Free In(Me)3 has 1 mode under 15 cm⁻¹ in size. Unless it's only a group's turning, such a mode swings too far in the harmonic model, and each may overstate the pressure two to four times."]}, "run_times": ["r²SCAN single point on a molecule, to choose its spin, in VASP (13 atoms): 67 s on 16 vCPUs (AMD EPYC).", "rev-vdW-DF2 relaxation of a crystal and its cell in VASP (104 atoms): 708 s on 16 vCPUs (AMD EPYC).", "rev-vdW-DF2 force constants of a crystal by finite differences in VASP, 2 runs (208 atoms): 2,669 to 3,364 s each on 32 vCPUs (AMD EPYC, Intel Xeon).", "phonons and free energies from the force constants, in Phonopy (104 atoms): 3 s on 4 vCPUs (Intel Xeon).", "single points on a crystal, up to r²SCAN+rVV10, in VASP (104 atoms): 265 s on 16 vCPUs (AMD EPYC).", "single points on a crystal, up to PBE0, in VASP (104 atoms): 3,252 s on 16 vCPUs (AMD EPYC).", "rev-vdW-DF2 single point on a molecule in its crystal's shape, in VASP (13 atoms): 79 s on 16 vCPUs (AMD EPYC).", "a search of a molecule's shapes, with the learned potential OrbMol-v2 (13 atoms): 14 s on 8 vCPUs (AMD EPYC).", "rev-vdW-DF2 relaxation of a molecule in VASP, 2 runs (13 atoms): 210 to 218 s each on 16 vCPUs (AMD EPYC).", "rev-vdW-DF2 force constants of a molecule by finite differences in VASP (13 atoms): 1,881 s on 16 vCPUs (AMD EPYC).", "single points on a molecule, up to r²SCAN+rVV10, in VASP (13 atoms): 182 s on 16 vCPUs (Intel Xeon).", "single points on a molecule, up to PBE0, in VASP (13 atoms): 64 s on 16 vCPUs (AMD EPYC)."]}